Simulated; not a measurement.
{"formula": "La2RuRh3Ge4", "space_group": "P-4m2", "property": "Mössbauer parameters", "of": {"nucleus": "99Ru"}, "method": {"name": "r²SCAN", "program": "dft", "known_error": "In our tests its isomer shifts missed 11 measured ones by 0.06 mm/s on average, of a range of 1.9."}, "notes": ["The parameters are for atoms at rest. Velocities are for the γ ray of 89.4 keV. The coupling is eQVzz, for the excited level's tabulated quadrupole moment Q of +231 mb (Stone, IAEA, INDC(NDS)-0833, 2021).", "The isomer shift is against Ru metal, from the density at the nucleus by a straight line that is fitted to the measured shifts of 11 sites. Four of those are complex ions, which we calculated in salts of our own choice. We haven't compared this nucleus's calculated couplings with measured ones."], "structure": {"cell": {"a": 4.222, "c": 10.489}, "sites": [["La", "2g", 0, 0.5, 0.247], ["Ru", "1a", 0, 0, 0], ["Rh", "1b", 0.5, 0.5, 0], ["Rh", "1c", 0.5, 0.5, 0.5], ["Rh", "1d", 0, 0, 0.5], ["Ge", "2g", 0, 0.5, 0.622], ["Ge", "2g", 0, 0.5, 0.8827]], "relaxed_in": "r²SCAN", "starting_structure": "a guess, made by putting other elements into another crystal's structure, and relaxing or resizing it with learned potentials"}, "values": {"sites": {"Ru": {"isomer_shift_mm_per_s": -0.46, "quadrupole_coupling_mm_per_s": null}}}, "ground_state": {"method": "r²SCAN", "program": "dft", "energy_above_hull_meV_per_atom": 0, "magnetic_order": "none"}, "notes_on_the_results": {"notes": ["At Ru the calculation gives a quadrupole coupling eQVzz of 0.00 mm/s, from Vzz = −0.063 along c and η = 0 (a coarser mesh of k-points changes it by 0.01 mm/s), with Vzz in 10²¹ V/m². The mesh changes the quadrupole coupling by more than its size, so it isn't given as a value.", "By Löwdin's projections, Ru's d orbitals hold 7.48 electrons, and dxy + dx²−y² − (dxz + dyz)/2 − dz² is −0.16, with z along the axis of Vzz. These counts move charge from anions to cations, so they compare only between sites with like neighbours, and to about 0.03 electron. A positive imbalance makes Vzz more positive, but uneven p orbitals, which aren't counted, often outweigh it."]}, "run_times": {"this_property": ["r²SCAN single point with electric field gradients (10 atoms, 2,250 k-points): 37 s on 16 vCPUs (AMD EPYC).", "r²SCAN single point with electric field gradients (10 atoms, 968 k-points): 57 s on 4 vCPUs (AMD EPYC).", "r²SCAN single point (10 atoms, 486 k-points): 52 s on 4 vCPUs (AMD EPYC).", "Together these used 17 vCPU-minutes."]}}